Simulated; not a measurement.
{"formula": "PdAg2Au3", "space_group": "P2_1/m", "property": "plasma frequency and Fermi velocity", "method": {"name": "r²SCAN", "program": "The DFT code and BoltzTraP2 26.3.1", "known_error": "In our tests on 28 metals, its plasma frequencies missed the measured ones by 13% in the median and were mostly too high, most of all in the magnets Fe and FeSn, at 1.7 and 2.6 times the measured."}, "notes": ["BoltzTraP2 interpolated the bands from 5664 irreducible k-points. The sums over the Fermi surface are at 300 K, without spin–orbit coupling. The plasma frequency is Drude's, unscreened. All electrons are taken to have one mean free path λ, which isn't calculated. Correlations that make electrons heavier are left out."], "values": {"plasma_frequency_eV": 6.5, "rms_fermi_velocity_1e5_m_per_s": 9.8, "resistivity_times_mean_free_path_1e-16_ohm_m2": 12.2, "lowest_plasma_frequency_eV": 6.01, "highest_plasma_frequency_eV": 7.0, "resistivity_times_mean_free_path_along_best_axis_1e-16_ohm_m2": 11.2, "resistivity_times_mean_free_path_along_worst_axis_1e-16_ohm_m2": 14.0}, "structure": {"cell": {"a": 5.792, "b": 4.05, "c": 8.663, "beta": 90.49}, "sites": [["Pd", "2e", 0.1235, 0.25, 0.2494], ["Ag", "2e", 0.1235, 0.25, 0.5825], ["Ag", "2e", 0.6271, 0.25, 0.9161], ["Au", "2e", 0.1219, 0.25, 0.9153], ["Au", "2e", 0.6247, 0.25, 0.2496], ["Au", "2e", 0.6293, 0.25, 0.586]], "relaxed_in": "r²SCAN", "starting_structure": "a calculated one from the Alexandria database"}, "ground_state": {"method": "r²SCAN", "program": "dft", "energy_above_hull_meV_per_atom": 1, "magnetic_order": "none"}, "notes_on_the_results": {"notes": ["The plasma frequency is 7.00 eV at 11° from c, 6.45 along b and 6.01 at 11° from the normal to the bc plane, with a root mean square of 6.50. On their own k-mesh, these sums have 0.28 states per eV and atom at the Fermi level.", "The resistivity times λ is 11.2 × 10⁻¹⁶ Ω m² at 11° from c, 11.9 along b and 14.0 at 11° from the normal to the bc plane, with a harmonic mean of 12.2."]}, "run_times": {"this_property": ["r²SCAN single point with band energies, 18 runs (12 atoms, 210 k-points): from 16 s (bands at 112 k-points) to 35 s (bands at 708 k-points) on 16 vCPUs (AMD EPYC), summing to 8.7 min.", "BoltzTraP2, band interpolation and Boltzmann transport, 4 runs (12 atoms, 6 bands): from 11 s (112 irreducible k-points) to 29 s (2,036 irreducible k-points) on 4 vCPUs (AMD EPYC), summing to 64 s.", "BoltzTraP2, band interpolation and Boltzmann transport (12 atoms, 6 bands, 5,664 irreducible k-points): 64 s on 32 vCPUs (AMD EPYC).", "Together these used 3.0 vCPU-hours."]}}